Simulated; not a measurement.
{"formula": "Ba4Pa3VO12", "space_group": "Im-3m", "property": "plasma frequency and Fermi velocity", "method": {"name": "r²SCAN", "program": "The DFT code and BoltzTraP2 26.3.1", "known_error": "In our tests on 28 metals, its plasma frequencies missed the measured ones by 13% in the median and were mostly too high, most of all in the magnets Fe and FeSn, at 1.7 and 2.6 times the measured."}, "notes": ["BoltzTraP2 interpolated the bands from 72 irreducible k-points. The sums over the Fermi surface are at 300 K, without spin–orbit coupling. The plasma frequency is Drude's, unscreened. All electrons are taken to have one mean free path λ, which isn't calculated. Correlations that make electrons heavier are left out.", "In reality an actinide's 5f bands are much changed by spin–orbit coupling and by correlation, which are left out, so these figures are only a rough guide wherever those bands reach the Fermi level.", "These are the figures of the magnetic order that is given, and can change much with that order.", "The remaining notes are on the crystal's structure and ground state.", "Few compounds of Pa have been made, so a missing competing phase is likelier than usual.", "Without a U, r²SCAN can turn an insulating oxide or halide with moments into a metal.", "r²SCAN can give a metal moments that are too large, or that the real one lacks, and can choose the wrong order."], "caution": "The crystal's structure or ground state is in some doubt; see the notes after the results.", "structure": {"cell": {"a": 8.74}, "sites": [["Ba", "8c", 0.25, 0.25, 0.25], ["Pa", "6b", 0, 0.5, 0.5], ["V", "2a", 0, 0, 0], ["O", "12d", 0.25, 0, 0.5], ["O", "12e", 0.2525, 0, 0]], "relaxed_in": "r²SCAN", "starting_structure": "a calculated one from the Alexandria database"}, "values": {"plasma_frequency_eV": 0.61, "rms_fermi_velocity_1e5_m_per_s": 0.52, "resistivity_times_mean_free_path_1e-16_ohm_m2": 73.8, "spin_polarisation_of_current_percent": 100}, "ground_state": {"method": "r²SCAN", "program": "dft", "energy_above_hull_meV_per_atom": 77, "magnetic_order": "ferromagnetic"}, "notes_on_the_results": {"notes": ["The mean plasma frequency is 0.61 eV for the majority spin and 0.00 eV for the minority spin, which add in squares. In these sums the two spins have 0.89 and 0.00 states per eV and atom. With one relaxation time, the current's spin polarisation is 100%, in favour of the majority spin.", "The remaining notes are on the crystal's structure and ground state.", "The V ions lie on a symmetry axis and, by a rough count from the net moment, may have their d level partly filled. Uniform strains that split it led to no clearly lower state, but no run started from a Jahn–Teller distortion that alternates from ion to ion. So r²SCAN could have missed a gap that needs such a distortion, or an order of the orbitals or charges.", "The ground state's Fermi level lies about 0.1 eV above a gap of about 0.5 eV, with 1 electron between them for every 20 atoms, and about 0.2 eV below a gap of about 0.4 eV, with 2 holes between them for every 20 atoms. r²SCAN puts the filled 5f levels of protactinium too high and the empty ones too low, which can close a gap, and then makes its magnetic order unreliable."]}, "run_times": {"this_property": ["r²SCAN single point with band energies, 5 runs (20 atoms, 256 k-points, spin-polarised): from 21 s (bands at 72 k-points) to 2.9 min (bands at 320 k-points) on 16 vCPUs, summing to 6.0 min.", "BoltzTraP2, band interpolation and Boltzmann transport, 3 runs (20 atoms, 3 bands): from 2 s (35 irreducible k-points) to 3 s (16 irreducible k-points) on 4 vCPUs (AMD EPYC), summing to 7 s.", "Together these used 97 vCPU-minutes."]}}